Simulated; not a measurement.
{"series": "Ta on In's site in different crystals, at a charge of +2, as a scatterer of heat", "what_changes": "the host, in order of its own conductivity", "about": "These values are gathered from the members' own records, and the series may have further members that aren't given here. A pair of members is compared in the methods that have both. The methods disagree on it if two put it in opposite orders, each by more than any stated margin, and it's otherwise too close to tell if one is within that margin. Signs are counted likewise. A percentage is null where the mean size is within the margin. Agreement between methods doesn't show that they're right.", "quantities": [{"quantity": "the thermal resistivity that 1e20 defects per cm³ add at 300 K, in m K/kW", "methods_and_checks": ["Each value is from VASP's force constants in that method, our T-matrix for one defect, and phono3py's Boltzmann equation, with our own sum over the three lowest branches. HSE06 and PBEsol take part of their force constants from r²SCAN, so the three aren't independent. Scattering by free carriers is left out, and for dopants that give them the measured added resistivity is typically four times r²SCAN's. For other impurities r²SCAN's is typically off by a factor of 1.6, either way. Both missed our pass mark of 1.5. Defects nearly always lower the conductivity, so the tally of signs says little here."], "members": [{"member": "In2O3", "note": "It's at 24d (0.2838, 0, 0.25).", "r²SCAN": 8.65, "HSE06": 8.98, "PBEsol": 9.8}, {"member": "ordered InGaZnO4", "r²SCAN": 9.08, "HSE06": 9.41, "PBEsol": 10.3}, {"member": "InAs", "r²SCAN": 28.2, "HSE06": 30.6, "PBEsol": 37.6}, {"member": "InP", "r²SCAN": 24.5, "HSE06": 25.7, "PBEsol": 29.4}, {"member": "InN", "r²SCAN": 6.17, "HSE06": 6.01, "PBEsol": 6.4}], "agreement": {"all methods": {"on_each_member's_sign": {"agree": 5, "disagree": 0}, "on_each_pair's_order": {"agree": 10, "disagree": 0}}, "HSE06 against r²SCAN": {"on_each_member's_sign": {"agree": 5, "disagree": 0}, "on_each_pair's_order": {"agree": 10, "disagree": 0}, "mean_difference": 0.82, "mean_absolute_difference_as_percent_of_the_mean_size": 5.8, "mean_absolute_difference_in_changes_between_members_as_percent_of_their_mean_size": 10.0}, "PBEsol against r²SCAN": {"on_each_member's_sign": {"agree": 5, "disagree": 0}, "on_each_pair's_order": {"agree": 10, "disagree": 0}, "mean_difference": 3.38, "mean_absolute_difference_as_percent_of_the_mean_size": 22.1, "mean_absolute_difference_in_changes_between_members_as_percent_of_their_mean_size": 36.9}}}, {"quantity": "the fall in the conductivity, as a mean over directions, at 300 K with 1e20 defects per cm³, in per cent", "methods_and_checks": ["Each value is from VASP's force constants in that method, our T-matrix for one defect, and phono3py's Boltzmann equation, with our own sum over the three lowest branches. HSE06 and PBEsol take part of their force constants from r²SCAN, so the three aren't independent. Scattering by free carriers is left out, and for dopants that give them the measured added resistivity is typically four times r²SCAN's. For other impurities r²SCAN's is typically off by a factor of 1.6, either way. Both missed our pass mark of 1.5. Defects nearly always lower the conductivity, so the tally of signs says little here."], "members": [{"member": "In2O3", "note": "It's at 24d (0.2838, 0, 0.25).", "r²SCAN": 10.0, "HSE06": 9.9, "PBEsol": 10.7}, {"member": "ordered InGaZnO4", "r²SCAN": 18.3, "HSE06": 19.3, "PBEsol": 19.3}, {"member": "InAs", "r²SCAN": 41.7, "HSE06": 46.5, "PBEsol": 44.8}, {"member": "InP", "r²SCAN": 60.9, "HSE06": 64.3, "PBEsol": 60.6}, {"member": "InN", "r²SCAN": 41.3, "HSE06": 43.5, "PBEsol": 41.0}], "agreement": {"margin": 1.0, "all methods": {"on_each_member's_sign": {"agree": 5, "disagree": 0}, "on_each_pair's_order": {"agree": 9, "disagree": 0, "too_close_to_tell": 1}}, "HSE06 against r²SCAN": {"on_each_member's_sign": {"agree": 5, "disagree": 0}, "on_each_pair's_order": {"agree": 9, "disagree": 0, "too_close_to_tell": 1}, "mean_difference": 2.26, "mean_absolute_difference_as_percent_of_the_mean_size": 6.7, "mean_absolute_difference_in_changes_between_members_as_percent_of_their_mean_size": 9.7}, "PBEsol against r²SCAN": {"on_each_member's_sign": {"agree": 5, "disagree": 0}, "on_each_pair's_order": {"agree": 9, "disagree": 0, "too_close_to_tell": 1}, "mean_difference": 0.84, "mean_absolute_difference_as_percent_of_the_mean_size": 3.1, "mean_absolute_difference_in_changes_between_members_as_percent_of_their_mean_size": 6.5}}}, {"quantity": "the guest's mean stiffness against being moved alone, as a change in per cent from that of the atom that it replaces", "methods_and_checks": ["Each value is from VASP's force constants in that method, our T-matrix for one defect, and phono3py's Boltzmann equation, with our own sum over the three lowest branches. HSE06 and PBEsol take part of their force constants from r²SCAN, so the three aren't independent. Scattering by free carriers is left out, and for dopants that give them the measured added resistivity is typically four times r²SCAN's. For other impurities r²SCAN's is typically off by a factor of 1.6, either way. Both missed our pass mark of 1.5."], "members": [{"member": "In2O3", "note": "It's at 24d (0.2838, 0, 0.25).", "r²SCAN": 89.0, "HSE06": 94.0, "PBEsol": 92.0}, {"member": "ordered InGaZnO4", "r²SCAN": 49.0, "HSE06": 52.0, "PBEsol": 49.0}, {"member": "InAs", "r²SCAN": 99.0, "HSE06": 95.0, "PBEsol": 102.0}, {"member": "InP", "r²SCAN": 99.0, "HSE06": 96.0, "PBEsol": 102.0}, {"member": "InN", "r²SCAN": 138.0, "HSE06": 139.0, "PBEsol": 141.0}], "agreement": {"margin": 2.0, "all methods": {"on_each_member's_sign": {"agree": 5, "disagree": 0}, "on_each_pair's_order": {"agree": 7, "disagree": 0, "too_close_to_tell": 3}}, "HSE06 against r²SCAN": {"on_each_member's_sign": {"agree": 5, "disagree": 0}, "on_each_pair's_order": {"agree": 7, "disagree": 0, "too_close_to_tell": 3}, "mean_difference": 0.4, "mean_absolute_difference_as_percent_of_the_mean_size": 3.4, "mean_absolute_difference_in_changes_between_members_as_percent_of_their_mean_size": 12.8}, "PBEsol against r²SCAN": {"on_each_member's_sign": {"agree": 5, "disagree": 0}, "on_each_pair's_order": {"agree": 9, "disagree": 0, "too_close_to_tell": 1}, "mean_difference": 2.4, "mean_absolute_difference_as_percent_of_the_mean_size": 2.5, "mean_absolute_difference_in_changes_between_members_as_percent_of_their_mean_size": 3.2}}}]}